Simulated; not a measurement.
{"formula": "EuRu4Sb12", "space_group": "Im-3", "property": "relaxed structure and ground state", "method": {"name": "LAK", "program": "VASP 6.6.1", "in_general": "The crystal is relaxed with density functional theory in VASP, a plane-wave PAW code, using LAK, a meta-GGA functional, with spin. DFT starts from a learned potential's guess (PET-MAD or PET-OMat) where that lies near the starting structure, and from the starting structure too where the guess goes far. A few collinear magnetic orders are tried wherever a moment survives, and the relaxation keeps the starting symmetry unless such an order lowers it. All this is at 0 K, for perfectly ordered crystals, without zero-point energy, spin–orbit coupling, a Hubbard U or long-range dispersion forces. VASP gives the energies, forces and stresses, and our own optimiser moves the atoms and the cell, with the stress corrected for the finite cutoff."}, "notes": ["Eu's 4f electrons are in the valence. Functionals often place such levels poorly, and we haven't tested LAK on them."], "values": {"volume_Å3_per_atom": 25.29, "density_g_per_cm3": 7.79, "formation_energy_eV_per_atom": -0.305, "band_gap_eV": 0.0, "magnetic_order": "ferromagnetic", "net_spin_moment_μB_per_formula_unit": 5.98, "largest_atomic_spin_moment_μB": 6.91}, "structure": {"cell": {"a": 9.51}, "sites": [["Eu", "2a", 0, 0, 0], ["Ru", "8c", 0.25, 0.25, 0.25], ["Sb", "24g", 0, 0.1574, 0.3414]], "relaxed_in": "LAK", "starting_structure": "a calculated one from the Materials Project", "before_relaxation": {"space_group": "Im-3", "cell": {"a": 9.341}, "sites": [["Eu", "2a", 0, 0, 0], ["Ru", "8c", 0.25, 0.25, 0.25], ["Sb", "24g", 0, 0.1584, 0.3419]]}}, "notes_on_the_results": {"notes": ["Relaxed EuRu₄Sb₁₂: space group Im-3, 17 atoms in the primitive cell, 25.29 Å³ per atom, 7.79 g/cm³", "Neighbours: Eu has 12 Sb at 3.57 Å [distorted icosahedron]. Ru has 6 Sb at 2.68 Å [octahedron, angles 84 to 96°]. Sb has 2 Ru at 2.68 Å (125° apart), 2 Sb at 2.99 and 3.02 Å and 1 Eu at 3.57 Å.", "Formation energy: −0.305 eV per atom, from hcp Eu (space group P6_3/mmc, ferromagnetic in LAK; LAK puts this form 55 meV per atom lower than bcc Eu), hcp Ru (space group P6_3/mmc) and rhombohedral Sb (space group R-3m).", "Magnetism: undecided, since no order with opposed spins converged. The results here are for parallel spins, which make it ferromagnetic, with a net moment of 5.98 μB per formula unit (μ₀M = 0.162 T). The moments within atomic spheres, whose radii are about 0.4 of each atom's shortest bond and so grow with it, are Eu 6.91, Ru −0.18 μB.", "No other order converged.", "Band gap (LAK): none, so it is a metal. The density of states at the Fermi level, averaged over about 0.1 eV, is 0.65 per eV per atom. Its spin polarisation is 34%, in favour of the majority spin."]}, "run_times": {"this_calculation": ["VASP, LAK single point (17 atoms, 3×3×3 k-mesh, spin-polarised, light settings): 31 min on 4 vCPUs (Intel Xeon).", "VASP, LAK single point (17 atoms, 5×5×5 k-mesh, spin-polarised): 64 min on 16 vCPUs (AMD EPYC).", "The learned potential PET-OMat, finite-difference Hessian to precondition DFT's relaxation (17 atoms): 7 s on 4 vCPUs (AMD EPYC).", "VASP, LAK relaxation (17 atoms, 4×4×4 k-mesh, spin-polarised, 4 steps): 71 min on 16 vCPUs (AMD EPYC).", "VASP, LAK single point, unfinished, 2 runs (34 atoms, 32 k-points, spin-polarised, light settings): 6.0 h each on 16 vCPUs (AMD EPYC).", "VASP, LAK single point with band energies (17 atoms, 5×5×5 k-mesh, bands at 23 k-points, spin-polarised): 54 min on 16 vCPUs (AMD EPYC).", "Together these used 245 vCPU-hours."]}}